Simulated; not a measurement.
{"subject": "A step of wet etching: the Si–H bond of SiHF₂–H, attacked in water by F⁻, with 3 further water molecules", "context": "The molecule can be a dissolved product of etching. The etchant is met in ammonium fluoride and buffered HF. Clusters and etchants are crossed systematically, so this needn't be a workable etch, and one step's rate isn't a film's etch rate.", "cluster_smiles": "F[SiH:1](F)[H:2]", "etchant_smiles": "[F-:3]", "numbered_atoms": "1 is the centre, 2 leaves it, and 3 or an atom like it attacks. Protons on N, O, S and halogens are free to move, so the names are of the starting forms.", "total_charge": -1, "method": {"search": "A learned potential (OrbMol-v2), with a correction for the solvent that we fitted to DFT, searched at random for the complexes, intermediates and saddles, with protons passing directly or by way of the other molecules. It kept only paths on which the named etchant breaks the named bond, though a water may bind the centre too, and which leave the cluster's other bonds whole. So an attack by another of the molecules, on another bond or on a capping group may be faster. Most of that search ran on a quicker network that we taught to copy the potential, which then refined the lowest. All structures are closed shells, so no path by way of radicals, or of the solid's own electrons and holes, was searched.", "structures_and_vibrations": "B3LYP-D4 in PySCF, in a C-PCM continuum of water with SMD's radii (but at least 2 Å for metals), then converged the lowest candidates, followed each saddle downhill to both its ends by relaxations in short steps, and gave the vibrations, by differences of its forces. Its basis is def2-SVP on H to F, and def2-TZVP on heavier atoms without the main groups' f functions, with diffuse functions on N, chalcogens and halogens. Every structure, vibration and energy here is from DFT or beyond. ", "energies": "Final energies are single points by PySCF, in the def2-TZVPD basis with density fitting, in SMD's continuum of water at 25 °C, with SMD18's radii for Br and I and at least 2 Å for each metal. Elements past Kr have def2's scalar-relativistic core potentials, and there is no other relativity, no spin–orbit coupling and no counterpoise correction. The second continuum is C-PCM, with 1.2 times the van der Waals radii (1.32 Å for H, and at least 2.4 Å for metals) and no surface tensions. The values in a vacuum are on the same structures. There most ions with two or more negative charges don't bind their last electrons, which only the basis holds in. CCSD(T) is a composite estimate of its basis limit in a vacuum, with ωB97M-V's solvation energy added: Hartree–Fock in quadruple zeta, MP2's correlation extrapolated from triple and quadruple zeta (both by PySCF), and Psi4's DLPNO-CCSD(T) less its local MP2 in triple zeta, with its normal cut-offs, but for a tight one on pairs and looser ones on triples. The bases are jun-cc-pV(n+d)Z for H, B to F and Al to Cl, cc-pwCVnZ for the d block, and aug-cc-pwCVnZ less its highest diffuse shell for the heavier p block, with core potentials from Cu on. The d block's outer cores and the heavier p block's d shells are correlated, and other cores are frozen. On 14 small reactions of ours, the local approximation was 0.014 eV (0.6% of their mean size) from canonical CCSD(T) on average, and at most 0.04 eV (3%), and bound every complex a little too weakly.", "charges_and_bond_orders": "Charges, Wiberg's bond orders (both in intrinsic atomic orbitals) and frontier levels are ωB97M-V's in SMD. Atoms are numbered by their lines in that point's own structure, and angles are in degrees.", "free_energies": "A free energy adds to each method's energy the zero-point and thermal terms of a rigid rotor and harmonic oscillator, with Grimme's free-rotor entropy for soft modes, at 1 mol/L. Each state is the lowest arrangement that was found for it, with no symmetry number or entropy of conformers, so values are for one bond. Changes of conformer and of hydrogen bonds, the moves of protons away from an intermediate's centre or within the reactants' and products' complexes, and a metal's uptake of water are all taken to be fast.", "barriers_and_rates": "The barrier is the largest rise in free energy along the path, from the separate reactants, their complex, or any intermediate that is reached before that rise's top. B3LYP-D4, with estimated thermal terms, judges which minima off the path are so reached. But where such a minimum seemed deep enough to raise the barrier, and its way in lay within about 30 kJ/mol of that top, ωB97M-V at 25 °C settles it for all methods. Every method's barrier is along the path that is lowest by ωB97M-V, which needn't be its own lowest. Rates are Eyring's, with no tunnelling or recrossing. The continuum is that of pure water at 25 °C at every temperature, which is a rough stand-in for a hot or concentrated bath, and its own entropy is counted in the energy. Bringing molecules together costs a gas's entropy here, so a barrier from the separate reactants probably grows too fast with temperature, by roughly 15 kJ/mol in 100 K, and these rates give no reliable activation energy."}, "known_errors": "These calculations missed their check against measurements, in every method. On 31 measured rates of molecules in water, ωB97M-V's barriers are 13 kJ/mol (17%) off on average, which is over a hundredfold in rate. It orders 49 of 53 clearly different pairs of molecules' rates rightly, but its differences are about as far off as the measured ones are large. Against 19 etch rates of Si, Ge and their compounds, each taken as one site's barrier, it's 27 kJ/mol (30%) off, and orders only 16 of 21 clear pairs rightly, so it doesn't predict selectivities. Its 22 activation energies are 30 kJ/mol (51%) too low on average. No molecule tested an oxidation, fluoride's attack on Si, or any bond of Si or Ge but Si–O, and nothing tested HfO₂, ZrO₂, a low-k film or any III–V compound but AlN. For Si–Si and Si–H bonds, ωB97M-V's barriers are 4 kJ/mol (5%) off on average against five etch rates of silicon, in baths with no oxidant. In our own tests, three new searches in place of the one, with an earlier and less thorough way of following them up, moved 102 barriers by 4 kJ/mol (6%) on average, 13 of them by over 10, and by at most 26. Converging and vibrating the structures again in a triple-zeta basis on every atom moved 21 smaller cases' barriers by 1.2 kJ/mol (1.4%) on average, and by at most 4. The forces leave out the grid's response. Adding it, on a finer grid, moved 34 structures' free energies by 0.3 kJ/mol on average (0.4% of a typical barrier), and by at most 3.", "separate_reactants": {"about": "The zero of every level is the cluster alone at 1 mol/L, and the etchant together with its waters at 1 mol/L, each in the continuum.", "cluster": {"centre": "Si2", "centre's_charge": 1.54, "centre's_neighbours": [{"atoms": "Si2–H4", "group": "H, which leaves", "length_ang": 1.468, "bond_order": 0.89, "charge": -0.19}, {"atoms": "Si2–F1", "group": "F", "length_ang": 1.61, "bond_order": 0.64, "charge": -0.59, "hydrogen_bonds_accepted": 0, "angle_from_the_leaving_atom": 108}, {"atoms": "Si2–F3", "group": "F", "length_ang": 1.611, "bond_order": 0.64, "charge": -0.59, "hydrogen_bonds_accepted": 0, "angle_from_the_leaving_atom": 108}, {"atoms": "Si2–H5", "group": "H", "length_ang": 1.468, "bond_order": 0.89, "charge": -0.19, "angle_from_the_leaving_atom": 117}], "highest_filled_eV": -12.052, "lowest_empty_eV": 1.12}, "etchant_with_its_waters": {"molecules": "F⁻ + 3 H₂O", "highest_filled_eV": -11.043, "imaginary_modes_counted_as_real_per_cm": ["44i"]}}, "mechanism": "associative: the centre takes a new group, and the bond breaks afterwards", "lowest_path_found": [{"point": "the reactants' complex", "molecules": "SiH₂F₂ + F⁻ + 3 H₂O", "free_energy_at_25_C_kJ_per_mol": {"ωB97M-V": 25.6, "PBE0-D3(BJ)": 28.4, "r²SCAN-D4": 22.3, "LC-ωPBE-D3(BJ)": 28.8, "CCSD(T)": 28.4, "ωB97M-V in C-PCM": 30.4}, "energy_without_thermal_terms_by_ωB97M-V_kJ_per_mol": -20.0, "centre": "Si2", "centre's_charge": 1.51, "centre's_neighbours": [{"atoms": "Si2–H4", "group": "H, which leaves", "length_ang": 1.463, "bond_order": 0.89, "charge": -0.18}, {"atoms": "Si2–F1", "group": "F", "length_ang": 1.61, "bond_order": 0.64, "charge": -0.58, "hydrogen_bonds_accepted": 0, "angle_from_the_leaving_atom": 111}, {"atoms": "Si2–F3", "group": "F", "length_ang": 1.61, "bond_order": 0.64, "charge": -0.58, "hydrogen_bonds_accepted": 0, "angle_from_the_leaving_atom": 111}, {"atoms": "Si2–H9", "group": "H", "length_ang": 1.473, "bond_order": 0.88, "charge": -0.2, "angle_from_the_leaving_atom": 114}], "imaginary_modes_counted_as_real_per_cm": ["38i", "21i"]}, {"point": "held point 1", "what": "No lower saddle was found for this part, in which Si2–F5 forms. In its place this is the structure relaxed with Si2–F5 held apart, from which DFT falls to the bonded side when it's let go.", "force_left_on_that_bond_eV_per_ang": 0.13, "free_energy_at_25_C_kJ_per_mol": {"ωB97M-V": 29.7, "PBE0-D3(BJ)": 30.5, "r²SCAN-D4": 27.8, "LC-ωPBE-D3(BJ)": 30.5, "CCSD(T)": 31.5, "ωB97M-V in C-PCM": 33.5}, "energy_without_thermal_terms_by_ωB97M-V_kJ_per_mol": -19.8, "centre": "Si2", "centre's_charge": 1.51, "centre's_neighbours": [{"atoms": "Si2–H4", "group": "H, which leaves", "length_ang": 1.466, "bond_order": 0.89, "charge": -0.19}, {"atoms": "Si2–F1", "group": "F", "length_ang": 1.615, "bond_order": 0.63, "charge": -0.59, "hydrogen_bonds_accepted": 0, "angle_from_the_leaving_atom": 107}, {"atoms": "Si2–F3", "group": "F", "length_ang": 1.611, "bond_order": 0.64, "charge": -0.58, "hydrogen_bonds_accepted": 0, "angle_from_the_leaving_atom": 109}, {"atoms": "Si2–F5", "group": "F", "length_ang": 3.276, "bond_order": 0.03, "charge": -0.69, "hydrogen_bonds_accepted": 3, "angle_from_the_leaving_atom": 71}, {"atoms": "Si2–H9", "group": "H", "length_ang": 1.465, "bond_order": 0.89, "charge": -0.18, "angle_from_the_leaving_atom": 118}], "other_imaginary_modes_counted_as_real_per_cm": ["55i"]}, {"point": "intermediate 1", "what": "an adduct", "molecules": "SiH₂F₃⁻ + 3 H₂O", "free_energy_at_25_C_kJ_per_mol": {"ωB97M-V": -19.5, "PBE0-D3(BJ)": -13.9, "r²SCAN-D4": -19.4, "LC-ωPBE-D3(BJ)": -13.3, "CCSD(T)": -14.8, "ωB97M-V in C-PCM": -24.0}, "energy_without_thermal_terms_by_ωB97M-V_kJ_per_mol": -84.5, "centre": "Si2", "centre's_charge": 1.48, "centre's_neighbours": [{"atoms": "Si2–H4", "group": "H, which leaves", "length_ang": 1.479, "bond_order": 0.85, "charge": -0.24}, {"atoms": "Si2–F1", "group": "F", "length_ang": 1.76, "bond_order": 0.44, "charge": -0.65, "hydrogen_bonds_accepted": 1, "angle_from_the_leaving_atom": 89}, {"atoms": "Si2–F3", "group": "F", "length_ang": 1.652, "bond_order": 0.58, "charge": -0.61, "hydrogen_bonds_accepted": 0, "angle_from_the_leaving_atom": 118}, {"atoms": "Si2–F5", "group": "F", "length_ang": 1.748, "bond_order": 0.46, "charge": -0.65, "hydrogen_bonds_accepted": 1, "angle_from_the_leaving_atom": 90}, {"atoms": "Si2–H9", "group": "H", "length_ang": 1.478, "bond_order": 0.86, "charge": -0.23, "angle_from_the_leaving_atom": 126}]}, {"point": "saddle 1", "what": "Between the two ends of its descents, Si2–O6 forms, Si2–H4 breaks, H10 moves from O6 to O8, H12 moves from O7 to H4 and H14 moves from O8 to O7.", "unstable_mode_per_cm": "646i", "that_mode_mostly_changes": ["H4–H12", "O7–H12"], "free_energy_at_25_C_kJ_per_mol": {"ωB97M-V": 75.1, "PBE0-D3(BJ)": 70.5, "r²SCAN-D4": 51.5, "LC-ωPBE-D3(BJ)": 77.2, "CCSD(T)": 92.0, "ωB97M-V in C-PCM": 72.5}, "energy_without_thermal_terms_by_ωB97M-V_kJ_per_mol": 6.1, "centre": "Si2", "centre's_charge": 1.59, "centre's_neighbours": [{"atoms": "Si2–H4", "group": "H, which leaves", "length_ang": 1.636, "bond_order": 0.44, "charge": -0.29}, {"atoms": "Si2–F1", "group": "F", "length_ang": 1.739, "bond_order": 0.47, "charge": -0.68, "hydrogen_bonds_accepted": 0, "angle_from_the_leaving_atom": 83}, {"atoms": "Si2–F3", "group": "F", "length_ang": 1.739, "bond_order": 0.46, "charge": -0.68, "hydrogen_bonds_accepted": 0, "angle_from_the_leaving_atom": 84}, {"atoms": "Si2–F5", "group": "F", "length_ang": 1.726, "bond_order": 0.47, "charge": -0.68, "hydrogen_bonds_accepted": 0, "angle_from_the_leaving_atom": 88}, {"atoms": "Si2–O6", "group": "OH", "length_ang": 1.793, "bond_order": 0.52, "charge": -0.91, "hydrogen_bonds_accepted": 1, "angle_from_the_leaving_atom": 90}, {"atoms": "Si2–H9", "group": "H", "length_ang": 1.506, "bond_order": 0.78, "charge": -0.31, "angle_from_the_leaving_atom": 175}], "other_changing_bonds": [{"atoms": "H4–H12", "length_ang": 1.056, "bond_order": 0.31}, {"atoms": "O7–H12", "length_ang": 1.161, "bond_order": 0.48}, {"atoms": "O7–H14", "length_ang": 1.039, "bond_order": 0.63}, {"atoms": "O8–H14", "length_ang": 1.511, "bond_order": 0.2}]}, {"point": "the products' complex", "molecules": "SiH₂OF₃⁻ + H₂ + 2 H₂O", "free_energy_at_25_C_kJ_per_mol": {"ωB97M-V": -112.2, "PBE0-D3(BJ)": -99.0, "r²SCAN-D4": -116.1, "LC-ωPBE-D3(BJ)": -102.4, "CCSD(T)": -110.2, "ωB97M-V in C-PCM": -121.2}, "energy_without_thermal_terms_by_ωB97M-V_kJ_per_mol": -153.1, "centre": "Si2", "centre's_charge": 1.76, "centre's_neighbours": [{"atoms": "Si2–H4", "group": "H₂, which leaves", "length_ang": 3.984, "bond_order": 0, "charge": 0.0}, {"atoms": "Si2–F1", "group": "F", "length_ang": 1.737, "bond_order": 0.46, "charge": -0.63, "hydrogen_bonds_accepted": 1}, {"atoms": "Si2–F3", "group": "F", "length_ang": 1.648, "bond_order": 0.58, "charge": -0.61, "hydrogen_bonds_accepted": 0}, {"atoms": "Si2–F5", "group": "F", "length_ang": 1.719, "bond_order": 0.49, "charge": -0.67, "hydrogen_bonds_accepted": 0}, {"atoms": "Si2–O6", "group": "OH", "length_ang": 1.677, "bond_order": 0.7, "charge": -0.89, "hydrogen_bonds_accepted": 1}, {"atoms": "Si2–H9", "group": "H", "length_ang": 1.476, "bond_order": 0.82, "charge": -0.26}], "imaginary_modes_counted_as_real_per_cm": ["32i", "10i"]}], "barrier": {"at_25_C_kJ_per_mol": {"ωB97M-V": 94.6, "PBE0-D3(BJ)": 84.4, "r²SCAN-D4": 70.9, "LC-ωPBE-D3(BJ)": 90.5, "CCSD(T)": 106.8, "ωB97M-V in C-PCM": 96.5}, "range_over_the_methods_kJ_per_mol": 35.9, "that_range_as_percent_of_ωB97M-V's_barrier": 38, "by_ωB97M-V_it_runs": "from intermediate 1 to saddle 1", "its_parts_by_ωB97M-V_kJ_per_mol": {"energy_in_a_vacuum": 169.5, "the_continuum": -78.9, "zero_point_energy": -6.3, "thermal_enthalpy": -8.4, "minus_T_times_entropy": 18.8}, "the_same_rise_by_the_structures'_B3LYP-D4_kJ_per_mol": 96.7}, "rates": [{"celsius": 25, "barrier_by_ωB97M-V_kJ_per_mol": 94.6, "log10_of_the_rate_per_second_with_1_mol_per_L_of_etchant": {"ωB97M-V": -3.8, "PBE0-D3(BJ)": -2.0, "r²SCAN-D4": 0.4, "LC-ωPBE-D3(BJ)": -3.1, "CCSD(T)": -5.9, "ωB97M-V in C-PCM": -4.1}, "log10_of_the_dilute_rate_constant_from_the_separate_reactants_by_ωB97M-V_L_per_mol_s": -0.4}, {"celsius": 80, "barrier_by_ωB97M-V_kJ_per_mol": 97.6, "log10_of_the_rate_per_second_with_1_mol_per_L_of_etchant": {"ωB97M-V": -1.6, "PBE0-D3(BJ)": -0.1, "r²SCAN-D4": 1.9, "LC-ωPBE-D3(BJ)": -1.0, "CCSD(T)": -3.4, "ωB97M-V in C-PCM": -1.9}}], "other_minima": [{"point": "intermediate 2", "what": "an adduct", "molecules": "SiH₃OF₂⁻ + HF + 2 H₂O", "free_energy_at_25_C_kJ_per_mol": {"ωB97M-V": 8.2, "PBE0-D3(BJ)": 6.1, "r²SCAN-D4": 4.2, "LC-ωPBE-D3(BJ)": 9.1, "CCSD(T)": 15.2, "ωB97M-V in C-PCM": -2.6}, "energy_without_thermal_terms_by_ωB97M-V_kJ_per_mol": -60.0, "centre": "Si2", "centre's_charge": 1.45, "centre's_neighbours": [{"atoms": "Si2–H4", "group": "H, which leaves", "length_ang": 1.484, "bond_order": 0.85, "charge": -0.25}, {"atoms": "Si2–F1", "group": "F", "length_ang": 1.772, "bond_order": 0.42, "charge": -0.65, "hydrogen_bonds_accepted": 1, "angle_from_the_leaving_atom": 89}, {"atoms": "Si2–F3", "group": "F", "length_ang": 1.745, "bond_order": 0.46, "charge": -0.68, "hydrogen_bonds_accepted": 0, "angle_from_the_leaving_atom": 91}, {"atoms": "Si2–O6", "group": "OH", "length_ang": 1.699, "bond_order": 0.67, "charge": -0.89, "hydrogen_bonds_accepted": 1, "angle_from_the_leaving_atom": 119}, {"atoms": "Si2–H9", "group": "H", "length_ang": 1.485, "bond_order": 0.84, "charge": -0.26, "angle_from_the_leaving_atom": 123}]}], "net_reaction": {"about": "That bond's reaction with the neutral reagent, between separate molecules in the continuum with no explicit water, each at 1 mol/L but for water, which is pure. Against eight measured equilibria, ωB97M-V's net reactions are 28 kJ/mol (109%) too favourable for the four in which HF replaces a borate's OH, and 6 (47%) off on average for the rest. Against the NBS tables (Wagman et al., J. Phys. Chem. Ref. Data 11, Suppl. 2, 1982), ωB97M-V in SMD hydrates a lone HF 14 kJ/mol (43%) too weakly, and a water 4 kJ/mol (16%) too strongly, which by itself makes the side with HF too high.", "smiles": "F + F[SiH2]F >> F[SiH](F)F + [H][H]", "free_energy_at_25_C_kJ_per_mol": {"ωB97M-V": -117.3, "PBE0-D3(BJ)": -109.4, "r²SCAN-D4": -126.5, "LC-ωPBE-D3(BJ)": -111.1, "CCSD(T)": -118.5, "ωB97M-V in C-PCM": -122.2}, "energy_without_thermal_terms_by_ωB97M-V_kJ_per_mol": -113.6}, "other_saddles_or_held_points": {"about": "These are the structures' own B3LYP-D4 energies, with no thermal terms, above the reactants' complex. None is on the paths above.", "list": [{"between": ["intermediate 1", "an adduct"], "is_a_saddle": true, "energy_kJ_per_mol": -26.4, "changing_bonds_ang": ["Si–O 2.42"]}, {"between": ["the reactants' complex", "an adduct"], "is_a_saddle": false, "energy_kJ_per_mol": -1.4, "changing_bonds_ang": ["Si–O 3.37"]}, {"between": ["intermediate 2", "an adduct"], "is_a_saddle": true, "energy_kJ_per_mol": 21.4, "changing_bonds_ang": ["F–H 1.29", "O–H 1.31", "O–H 1.12", "O–H 1.10", "O–H 1.09", "O–H 1.35"]}, {"between": ["intermediate 2", "a side reaction's product"], "is_a_saddle": true, "energy_kJ_per_mol": 35.8, "changing_bonds_ang": ["F–Si 1.85", "F–H 1.50", "Si–F 1.84", "F–H 1.50", "O–H 1.22", "O–H 1.21"]}, {"between": ["intermediate 2", "an adduct"], "is_a_saddle": true, "energy_kJ_per_mol": 36.0, "changing_bonds_ang": ["Si–F 1.84", "O–H 1.21", "O–H 1.21"]}, {"between": ["the products' complex", "an adduct"], "is_a_saddle": true, "energy_kJ_per_mol": 44.7, "changing_bonds_ang": ["Si–H 1.62", "H–H 1.07", "O–H 1.15"]}]}, "starts_in_the_search": 8121, "series": ["Si–H, with H or F on the centre, in which what changes is the number of F groups on the centre", "SiHF₂–H with each etchant"], "structures_ang": {"the separate cluster": ["F -1.244 -0.933 -0.143", "Si 0.039 0.036 -0.063", "F 0.400 0.158 1.502", "H 1.159 -0.624 -0.744", "H -0.354 1.363 -0.552"], "the reactants' complex": ["F -0.760 1.855 0.547", "Si -1.586 0.872 -0.424", "F -0.776 0.761 -1.811", "H -1.779 -0.443 0.186", "F 0.886 -0.552 0.230", "O 2.407 1.273 -0.803", "O 0.353 -0.505 2.765", "O 0.193 -2.606 -1.186", "H -2.835 1.582 -0.745", "H 1.829 1.799 -1.374", "H 1.808 0.577 -0.413", "H 0.027 0.388 2.950", "H 0.555 -0.502 1.787", "H 0.446 -1.813 -0.635", "H -0.765 -2.687 -1.073"], "held point 1": ["F -0.661 0.091 -3.410", "Si -0.295 0.033 -1.838", "F 0.445 1.432 -1.538", "H -1.558 -0.005 -1.095", "F 0.370 -0.223 1.359", "O -0.920 -2.424 0.909", "O -1.047 1.930 1.635", "O 2.826 0.149 0.623", "H 0.658 -1.063 -1.648", "H -1.824 -2.155 0.690", "H -0.436 -1.568 1.084", "H -1.704 1.907 0.925", "H -0.513 1.095 1.515", "H 1.875 0.016 0.895", "H 2.786 0.784 -0.106"], "intermediate 1": ["F -1.931 1.411 -0.219", "Si -0.467 1.587 0.741", "F -0.849 0.189 1.534", "H 0.338 1.474 -0.494", "F 1.000 1.708 1.684", "O -1.646 -0.965 -1.541", "O 2.633 -0.439 0.827", "O 0.791 -1.969 -0.652", "H -0.986 2.838 1.332", "H -1.630 -0.803 -2.496", "H -1.833 -0.090 -1.137", "H 2.140 0.326 1.179", "H 1.966 -0.946 0.311", "H 0.540 -2.733 -0.112", "H -0.067 -1.587 -0.958"], "saddle 1": ["F -2.921 0.352 0.140", "Si -1.439 -0.053 -0.677", "F -1.611 1.341 -1.701", "H -0.784 1.004 0.385", "F -1.138 -1.312 0.466", "O 0.187 -0.364 -1.365", "O 0.828 0.592 1.847", "O 2.209 -0.764 0.214", "H -2.164 -0.958 -1.639", "H 1.459 -0.677 -0.466", "H 0.394 0.273 -2.063", "H -0.033 0.802 1.099", "H 1.257 1.445 2.038", "H 1.495 0.026 1.286", "H 2.261 -1.706 0.437"], "the products' complex": ["F -1.207 0.334 -1.369", "Si -0.726 1.562 -0.238", "F 0.786 1.528 -0.891", "H 2.436 0.497 1.941", "F -0.227 2.785 0.862", "O -1.032 0.485 1.011", "O 0.192 -1.930 -1.937", "O -0.122 -2.180 0.885", "H -1.734 2.469 -0.817", "H 0.066 -2.241 -0.075", "H -0.848 0.851 1.890", "H -0.275 -1.075 -1.819", "H 2.051 -0.136 1.765", "H -0.456 -1.262 0.984", "H 1.094 -1.687 -2.193"], "intermediate 2": ["F 0.673 -1.566 -0.874", "Si 1.502 -0.055 -1.284", "F 2.323 1.432 -1.684", "H 2.641 -0.849 -1.809", "F -1.976 2.371 1.727", "O 1.482 0.353 0.366", "O -1.834 -1.702 0.082", "O -0.845 0.227 1.758", "H 0.339 0.337 -2.119", "H -1.339 -0.445 1.224", "H 1.917 1.200 0.545", "H -0.956 -1.703 -0.364", "H 0.029 0.295 1.292", "H -1.504 1.471 1.724", "H -2.454 -1.366 -0.583"]}, "run_times": ["search by a learned potential (OrbMol-v2) plus a model of solvation, 2 runs (10 to 15 atoms): 170 to 682 s each on 16 vCPUs (Intel Xeon).", "convergence of saddles, with the descents to their ends, by B3LYP-D4 in C-PCM water, in PySCF, 9 runs (15 atoms): 156 to 672 s each on 4 vCPUs (AMD EPYC, Intel Xeon).", "relaxation of the lowest candidates by B3LYP-D4 in C-PCM water, in PySCF, 9 runs (2 to 15 atoms): 12 to 304 s each on 4 vCPUs (AMD EPYC, Intel Xeon).", "vibrations by B3LYP-D4 in C-PCM water, in PySCF, 6 runs (15 atoms): 104 to 219 s each on 16 vCPUs (AMD EPYC, Intel Xeon).", "def2-TZVPD single points in PySCF, in four functionals in SMD water, and in ωB97M-V also in C-PCM and a vacuum, 14 runs (2 to 15 atoms): 5 to 339 s each on 4 vCPUs (AMD EPYC, Intel Xeon).", "search by a learned potential (OrbMol-v2) plus a model of solvation, 4 runs (2 to 5 atoms): 11 to 21 s each on 4 vCPUs (AMD EPYC).", "vibrations by B3LYP-D4 in C-PCM water, in PySCF, 5 runs (2 to 10 atoms): 4 to 75 s each on 4 vCPUs (AMD EPYC, Intel Xeon)."]}